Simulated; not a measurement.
{"formula": "Tl2PbI2Br2", "space_group": "I4/mmm", "property": "spin–orbit splittings at the band edges", "method": {"name": "r²SCAN with spin–orbit coupling", "program": "dft", "known_error": "In our tests on 11 semiconductors with no atom heavier than tellurium, r²SCAN's split-off energies were typically 5% under the measured ones (in Carrier and Wei, arXiv:cond-mat/0403409), while its gaps are usually too narrow, and its spin splittings have had only one test against measurement (Sakano et al., arXiv:1205.3005)."}, "notes": ["The bands, and so the gap, were made self-consistent with spin–orbit coupling, with no atom moved.", "The crystal has an inversion, which with time reversal keeps every level twofold, so no band's spins are split.", "Coordinates of k are in the reciprocal axes of the conventional cell.", "The remaining notes are on the crystal's structure and ground state.", "Without spin–orbit coupling, the gap in r²SCAN+rVV10 of a halide of Tl or Pb is typically about 10% too narrow.", "With spin–orbit coupling a gap in r²SCAN+rVV10 is usually too narrow, so it needn't be nearer the real one than the gap without."], "values": {"r²SCAN_gap_without_the_coupling_eV": 2.3, "r²SCAN_gap_with_the_coupling_eV": 1.39, "valence_top_at": "zone-boundary point k = (0.5, 0.5, 0)", "conduction_bottom_at": "zone-boundary point k = (0.5, 0.5, 0)", "valence_spin_splitting_meV": 0, "valence_spin_splitting_coefficient_α_eV_Å": 0, "conduction_spin_splitting_meV": 0, "conduction_spin_splitting_coefficient_α_eV_Å": 0}, "structure": {"cell": {"a": 5.782, "c": 17.361}, "sites": [["Tl", "4e", 0, 0, 0.3702], ["Pb", "2a", 0, 0, 0], ["I", "4e", 0, 0, 0.1819], ["Br", "4c", 0, 0.5, 0]], "relaxed_in": "r²SCAN+rVV10", "starting_structure": "a calculated one from the Alexandria database"}, "ground_state": {"method": "r²SCAN+rVV10", "program": "dft", "energy_above_hull_meV_per_atom": 103, "magnetic_order": "none"}, "notes_on_the_results": {"notes": ["Without the coupling, the conduction edge at the zone-boundary point k = (0.5, 0.5, 0) has three levels within 710 meV. With it, the second pair of levels there lies 1.08 eV higher than the first, and the third 1.56 eV higher. The closest fit to one threefold level has a split-off energy of 1.21 eV. That doesn't count as a value, since levels so far apart may be unrelated, and fit by chance.", "Without the coupling, the valence edge isn't a threefold level that lies clear of the other bands, so it gets no split-off energy."]}, "run_times": {"this_property": ["r²SCAN single point, 2 runs (7 atoms): 5 s (32 k-points) and 7 s (147 k-points) on 4 vCPUs (Intel Xeon).", "r²SCAN single point with band energies, 2 runs (7 atoms, 32 k-points): 7 s (bands at 14 k-points) and 11 s (bands at 41 k-points) on 4 vCPUs (Intel Xeon).", "r²SCAN+SOC single point with band energies (7 atoms, 32 k-points, with a search for the band edges over many further k-points): 14 s on 16 vCPUs (Intel Xeon).", "Together these used 5.7 vCPU-minutes."]}}